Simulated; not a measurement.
{"formula": "Ta2NbMo", "space_group": "F-43m", "property": "Bader charges", "method": {"name": "r²SCAN, with Bader's analysis of the density", "program": "our DFT code", "known_error": "In our tests on over 100 crystals, our DFT code's and VASP's mean charges of an element differed by 0.01 e in the median, and by about 0.3 e at most, in perchlorates, where our DFT code's match a calculation with all the electrons."}, "notes": ["Sites are numbered by element in the order of the structure's list, and are given only where an element's atoms differ by 0.05 e or more.", "A Bader charge is not an oxidation state: in a salt it's usually smaller, and in an alloy it also counts how the atoms share the space.", "Our own script averages the atoms' charges, and gives any maximum of the density on a bond between two like atoms of a non-metal or metalloid to those atoms.", "Electrons between the atoms, as in an electride, count as an atom's unless the density has a maximum there.", "The values leave out spin–orbit coupling."], "caution": "The crystal's structure or ground state is in some doubt; see the notes after the results.", "structure": {"cell": {"a": 6.518}, "sites": [["Ta", "4a", 0, 0, 0], ["Ta", "4c", 0.25, 0.25, 0.25], ["Nb", "4b", 0.5, 0.5, 0.5], ["Mo", "4d", 0.75, 0.75, 0.75]], "relaxed_in": "r²SCAN", "starting_structure": "a calculated one from the Open Quantum Materials Database"}, "values": {"mean_charges_e": {"Ta": 0.07, "Nb": 0.43, "Mo": -0.57}, "charges_of_unlike_sites_e": {"Ta1": 0.18, "Ta2": -0.03}, "mean_basin_volumes_Å3": {"Ta": 17.5, "Nb": 15.7, "Mo": 18.6}}, "ground_state": {"method": "r²SCAN", "program": "our DFT code", "energy_above_hull_meV_per_atom": 66, "magnetic_order": "none"}, "notes_on_the_results": {"notes": ["The remaining notes are on the crystal's structure and ground state.", "Another structure of this formula, one from Alexandria in space group P4/mmm, lies 41 meV per atom below the crystal."]}, "run_times": {"this_property": ["Our DFT code, r²SCAN single point with Bader charges (4 atoms, 15×15×15 k-mesh): 19 s on 4 vCPUs (Intel Xeon)."]}}